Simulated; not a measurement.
{"formula": "Ag4Te3Se2", "space_group": "C2/m", "property": "plasma frequency and Fermi velocity", "method": {"name": "r²SCAN+rVV10", "program": "The DFT code and BoltzTraP2 26.3.1", "known_error": "In our tests on 28 metals, its plasma frequencies missed the measured ones by 13% in the median and were mostly too high, most of all in the magnets Fe and FeSn, at 1.7 and 2.6 times the measured."}, "notes": ["BoltzTraP2 interpolated the bands from 707 irreducible k-points. The sums over the Fermi surface are at 300 K, without spin–orbit coupling. The plasma frequency is Drude's, unscreened. All electrons are taken to have one mean free path λ, which isn't calculated. Correlations that make electrons heavier are left out."], "caution": "The crystal's structure or ground state is in some doubt; see the notes after the results.", "values": {"plasma_frequency_eV": 2.36, "rms_fermi_velocity_1e5_m_per_s": 4.88, "resistivity_times_mean_free_path_1e-16_ohm_m2": 45.3, "lowest_plasma_frequency_eV": 1.24, "highest_plasma_frequency_eV": 2.99, "resistivity_times_mean_free_path_along_best_axis_1e-16_ohm_m2": 27.5, "resistivity_times_mean_free_path_along_worst_axis_1e-16_ohm_m2": 137}, "structure": {"cell": {"a": 10.527, "b": 4.4, "c": 11.207, "beta": 112.79}, "sites": [["Ag", "4i", 0.0954, 0, 0.4328], ["Ag", "4i", 0.6311, 0, 0.9273], ["Te", "2a", 0, 0, 0], ["Te", "4i", 0.1457, 0, 0.7738], ["Se", "4i", 0.3073, 0, 0.6498]], "relaxed_in": "r²SCAN+rVV10", "starting_structure": "a calculated one from the Alexandria database"}, "ground_state": {"method": "r²SCAN+rVV10", "program": "dft", "energy_above_hull_meV_per_atom": 137, "magnetic_order": "none"}, "notes_on_the_results": {"notes": ["The plasma frequency is 2.99 eV at 10° from a, 2.51 along b and 1.24 at 10° from the normal to the ab plane, with a root mean square of 2.36. On their own k-mesh, these sums have 0.24 states per eV and atom at the Fermi level.", "The resistivity times λ is 27.5 × 10⁻¹⁶ Ω m² at 8° from a, 44.2 along b and 137 at 8° from the normal to the ab plane, with a harmonic mean of 45.3.", "The remaining notes are on the crystal's structure and ground state.", "The crystal's relaxation moved far from the starting structure."]}, "run_times": {"this_property": ["r²SCAN+rVV10 single point with band energies, 5 runs (9 atoms, 200 k-points): from 13 s (bands at 112 k-points) to 27 s (bands at 707 k-points) on 16 vCPUs (AMD EPYC), summing to 1.8 min.", "BoltzTraP2, band interpolation and Boltzmann transport, 3 runs (9 atoms, 4 bands): from 3 s (112 irreducible k-points) to 5 s (707 irreducible k-points) on 4 vCPUs (AMD EPYC), summing to 11 s.", "Together these used 30 vCPU-minutes."]}}